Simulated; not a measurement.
{"formula": "KCu2VBr8", "space_group": "P-1", "property": "refractive index and optical absorption", "method": {"name": "r²SCAN+rVV10 by independent particles, moved to HSE06's gap, without excitons, local fields, phonons or spin–orbit coupling", "program": "dft", "known_error": "We have no test on magnets, and in our tests on 54 other crystals with direct gaps over 1.2 eV, it missed the refractive index measured below the gap by 3% on average."}, "notes": ["HSE06 can hold up moments and open a false gap in a compound that is really a metal, as many with one d electron or a mixed valence are.", "The onsets share the error of HSE06's gap. In our tests on 44 magnetic insulators of 3d metals, HSE06 missed the measured gap, mostly an edge of absorption, by 0.7 eV on average, and was usually too wide.", "The remaining notes are on the crystal's structure and ground state.", "r²SCAN binds monovalent Cu in halides too weakly against divalent Cu and the metal, by 0.3 to 0.5 eV for each Cu atom in our tests against measurement. So it makes the real CuCl, CuBr and CuI unstable, and halides with less Cu too stable.", "Without a U, the gap in r²SCAN+rVV10 of a compound with moments on an open d shell can be several times too narrow.", "r²SCAN+rVV10 can choose the wrong magnetic order, or give one to a crystal that really has none."], "caution": "Some of these results are doubtful; see the notes after them.", "structure": {"cell": {"a": 6.322, "b": 6.695, "c": 8.559, "alpha": 71.24, "beta": 80.27, "gamma": 83.26}, "sites": [["K", "1a", 0, 0, 0], ["Cu", "2i", 0.4665, 0.5284, 0.8105], ["V", "1g", 0, 0.5, 0.5], ["Br", "2i", 0.0798, 0.513, 0.7789], ["Br", "2i", 0.1545, 0.8345, 0.3668], ["Br", "2i", 0.3587, 0.3018, 0.4597], ["Br", "2i", 0.5004, 0.7764, 0.9565]], "relaxed_in": "r²SCAN+rVV10", "starting_structure": "a calculated one from the Alexandria database"}, "values": {"refractive_index_at_long_wavelengths": 2.98, "electronic_permittivity": 8.86, "refractive_index_at_589_nm": 1.94, "refractive_index_at_589_nm_by_polarisation": {"at 9° from b": 1.47, "at 19° from a": 2.14, "at 30° from c": 2.19}, "birefringence_at_long_wavelengths": 0.458, "birefringence_at_589_nm": 0.72, "abbe_number": null, "onset_of_direct_absorption_at_1_per_μm_eV": 0.63, "onset_above_band_gap_eV": 0.07, "onset_of_direct_absorption_at_10_per_μm_eV": 0.74, "direct_absorption_at_589_nm_per_μm": 14, "efficiency_of_an_ideal_solar_cell_0.5_μm_thick_by_direct_absorption_percent": 16.7}, "ground_state": {"method": "r²SCAN+rVV10", "program": "dft", "energy_above_hull_meV_per_atom": 64, "magnetic_order": "antiferromagnetic"}, "notes_on_the_results": {"notes": ["Every transition is moved up by 0.37 eV, which makes the least direct gap 0.60 eV, as in HSE06. The band gap in HSE06 is 0.56 eV, and without phonons nothing is absorbed between the two.", "The transition across r²SCAN+rVV10's least direct gap is forbidden or nearly so: its Kane energy 2|p|²/m is under 0.01 eV. No transition at that point up to 3.0 eV higher has a mean Kane energy of 1 eV.", "Some polarisation reaches 1 per μm at 0.60 eV, and at 0.71 eV all of them do, a spread of 0.11 eV. The first polarisation lies at 22° from a and the last at 5° from b, 87° apart.", "Up to 8 eV, the mean ε₂, smoothed by 0.1 eV, has peaks of 10 at 0.8 eV, 2.8 at 3.5 eV and 2.3 at 6.2 eV.", "Light of 589 nm lies above the direct gap, so the index there is the real part of a complex one, which we haven't tested and which can change fast with the wavelength. The mean index rises by 0.0015 from 656 to 486 nm, for an Abbe number of 617.1, which doesn't count, since the crystal absorbs at or near those wavelengths.", "Sunlight (AM1.5G) offers 64.3 mA/cm² above the band gap of 0.56 eV, of which a film 500 nm thick on a mirror, with no reflection at its front, absorbs 61.7. With only the radiative loss of a perfect absorber with that gap, a film's efficiency would be 16.7%. That is as uncertain as the absorption near the edge.", "The shift exceeds the gap that it corrects, so the strength of the absorption near the edge is uncertain. Where that absorption is strong, the index is uncertain too, even at long wavelengths. In a magnet one shift for all transitions is crude, and those within an ion's own shell, which colour many such crystals, are missing."]}, "run_times": {"this_property": ["HSE06 single point with band energies, 3 runs (24 atoms, 18 k-points, spin-polarised): from 1.9 min to 2.4 min (both of those: bands at 8 k-points) on 32 vCPUs (Intel Xeon), summing to 6.7 min.", "PBEsol+U single point, 6 runs (24 atoms, 4 k-points, spin-polarised): 16 to 23 s each on 4 vCPUs (Intel Xeon), summing to 2.1 min.", "PBEsol+U search for the lowest filling of the orbitals (24 atoms, 4 k-points, spin-polarised, light settings): 12 min on 4 vCPUs (Intel Xeon).", "r²SCAN+rVV10 single point with independent-particle optics (24 atoms, 144 k-points, 246 bands, k·p interpolation between the k-points, spin-polarised): 7.7 min on 16 vCPUs (Intel Xeon).", "r²SCAN+rVV10 single point with independent-particle optics (24 atoms, 144 k-points, 1 k-point for the optics, 41 empty bands, spin-polarised): 5.7 min on 16 vCPUs (Intel Xeon).", "Together these used 8.1 vCPU-hours."]}}